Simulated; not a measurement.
{"series": "Si in the voids of amorphous alloys that are about half Co", "what_changes": "the other metal", "about": "These values are gathered from the members' own records, and the series may have further members that aren't given here. A pair of members is compared in the methods that have both. The methods disagree on it if two put it in opposite orders, each by more than any stated margin, and it's otherwise too close to tell if one is within that margin. Signs are counted likewise. A percentage is null where the mean size is within the margin. Agreement between methods doesn't show that they're right.", "quantities": [{"quantity": "the mean solution energy of an extra atom that was put into a void, against its element, in eV", "methods_and_checks": ["Plane-wave PAW DFT, on paths that a learned potential proposed, in cells of 100 to 120 atoms that learned potentials quenched. The other methods are single points on them, and PBEsol's and RPBE's are scaled to their own volumes. This missed its check. In 16 scored cases in glasses of metals alone, the main method's mean barrier was on average 48% from the measured activation energy of diffusion (Hahn et al., 1987; Dörner and Mehrer, 1991; Sharma et al., 1994; Faupel et al., 2003; Rigoni et al., 2024), and too low in all, where our mark was 20%. So these single hops' barriers and rates shouldn't be taken for those of long-range diffusion. Changes between guests in one glass were off by a mean of 0.18 eV, or 65% of their measured size, and 8 of the 8 over 0.3 eV had the right sign. Ag's mean barrier in CuZr was 32% over a doubtful measurement that we had set aside beforehand. No solution energy was checked. Sites differ, so in nitrides and carbides a case's mean solution energy has a standard error of about 0.24 eV (34% of its typical size), and its mean barrier one of 0.23 eV (18%). In other hosts those are 0.16 eV (26%) and 0.18 eV (16%)."], "members": [{"member": "amorphous Co₅₀Ti₅₀"}, {"member": "amorphous Co₅₀Zr₅₀"}, {"member": "amorphous Co₅₀Ta₅₀"}, {"member": "amorphous Co₅₅W₄₅"}]}, {"quantity": "the mean barrier of the lowest single hop that was found from where it came to rest, in eV", "methods_and_checks": ["Plane-wave PAW DFT, on paths that a learned potential proposed, in cells of 100 to 120 atoms that learned potentials quenched. The other methods are single points on them, and PBEsol's and RPBE's are scaled to their own volumes. This missed its check. In 16 scored cases in glasses of metals alone, the main method's mean barrier was on average 48% from the measured activation energy of diffusion (Hahn et al., 1987; Dörner and Mehrer, 1991; Sharma et al., 1994; Faupel et al., 2003; Rigoni et al., 2024), and too low in all, where our mark was 20%. So these single hops' barriers and rates shouldn't be taken for those of long-range diffusion. Changes between guests in one glass were off by a mean of 0.18 eV, or 65% of their measured size, and 8 of the 8 over 0.3 eV had the right sign. Ag's mean barrier in CuZr was 32% over a doubtful measurement that we had set aside beforehand. No solution energy was checked. Sites differ, so in nitrides and carbides a case's mean solution energy has a standard error of about 0.24 eV (34% of its typical size), and its mean barrier one of 0.23 eV (18%). In other hosts those are 0.16 eV (26%) and 0.18 eV (16%)."], "members": [{"member": "amorphous Co₅₀Ti₅₀"}, {"member": "amorphous Co₅₀Zr₅₀"}, {"member": "amorphous Co₅₀Ta₅₀"}, {"member": "amorphous Co₅₅W₄₅"}]}, {"quantity": "the mean energy at that hop's top, against the guest's element, in eV", "methods_and_checks": ["Plane-wave PAW DFT, on paths that a learned potential proposed, in cells of 100 to 120 atoms that learned potentials quenched. The other methods are single points on them, and PBEsol's and RPBE's are scaled to their own volumes. This missed its check. In 16 scored cases in glasses of metals alone, the main method's mean barrier was on average 48% from the measured activation energy of diffusion (Hahn et al., 1987; Dörner and Mehrer, 1991; Sharma et al., 1994; Faupel et al., 2003; Rigoni et al., 2024), and too low in all, where our mark was 20%. So these single hops' barriers and rates shouldn't be taken for those of long-range diffusion. Changes between guests in one glass were off by a mean of 0.18 eV, or 65% of their measured size, and 8 of the 8 over 0.3 eV had the right sign. Ag's mean barrier in CuZr was 32% over a doubtful measurement that we had set aside beforehand. No solution energy was checked. Sites differ, so in nitrides and carbides a case's mean solution energy has a standard error of about 0.24 eV (34% of its typical size), and its mean barrier one of 0.23 eV (18%). In other hosts those are 0.16 eV (26%) and 0.18 eV (16%)."], "members": [{"member": "amorphous Co₅₀Ti₅₀"}, {"member": "amorphous Co₅₀Zr₅₀"}, {"member": "amorphous Co₅₀Ta₅₀"}, {"member": "amorphous Co₅₅W₄₅"}]}]}